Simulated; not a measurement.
{"formula": "RbKS", "space_group": "Pnma", "property": "infrared spectrum", "method": {"name": "r²SCAN+rVV10, from the harmonic vibrations at Γ and the Born charges, with the response to a field in r²SCAN", "program": "dft", "known_error": "In our tests of r²SCAN on 200 measured infrared and Raman lines of 41 crystals, half of the frequencies were within 1.6% and nine in ten within 7%, soft ones worst, but no intensity was compared with a measurement."}, "notes": ["By symmetry, the optical modes are 6Ag + 3B1g + 6B2g + 3B3g, seen in Raman spectra alone; 5B1u + 2B2u + 5B3u, seen in infrared spectra alone; and 3Au, seen in neither.", "Only a few kinds of bond are examined in naming a mode's motion, so it may also stretch others.", "The lines are at their harmonic, transverse frequencies. Stability away from Γ wasn't calculated. Intensities are areas, averaged over directions and for a mole of the formula as it's written. A relative one has the largest as 100, and is null where symmetry forbids the line. Brackets give the direction of the field that is absorbed. Only the main shares of the kinetic energy are given.", "The remaining notes are on the crystal's structure and ground state.", "The gap in r²SCAN+rVV10 is typically 20 to 30% too narrow, by our tests."], "caution": "Some of these results are doubtful; see the notes after them.", "structure": {"cell": {"a": 8.135, "b": 4.977, "c": 9.38}, "sites": [["Rb", "4c", 0.0209, 0.25, 0.1821], ["K", "4c", 0.1502, 0.25, 0.576], ["S", "4c", 0.2635, 0.25, 0.8923]], "relaxed_in": "r²SCAN+rVV10", "starting_structure": "a calculated one from the Materials Project"}, "values": {"infrared_active_lines": 12, "strongest_line_cm-1": 177, "its_intensity_km_per_mol": 141, "total_intensity_km_per_mol": 509, "highest_polar_longitudinal_frequency_cm-1": 248, "lines": [{"frequency_cm-1": 53, "symmetry": "B3u (∥ a)", "relative_intensity": 0, "raman_active": false, "kinetic_energy": "Rb 96%"}, {"frequency_cm-1": 53, "symmetry": "Au", "relative_intensity": null, "raman_active": false, "kinetic_energy": "Rb 92%"}, {"frequency_cm-1": 54, "symmetry": "Ag", "relative_intensity": null, "raman_active": true, "kinetic_energy": "Rb 86%"}, {"frequency_cm-1": 60, "symmetry": "B1g", "relative_intensity": null, "raman_active": true, "kinetic_energy": "Rb 95%"}, {"frequency_cm-1": 61, "symmetry": "B3g", "relative_intensity": null, "raman_active": true, "kinetic_energy": "Rb 94%"}, {"frequency_cm-1": 62, "symmetry": "Ag", "relative_intensity": null, "raman_active": true, "kinetic_energy": "Rb 90%"}, {"frequency_cm-1": 65, "symmetry": "B1u (∥ c)", "relative_intensity": 2, "raman_active": false, "kinetic_energy": "Rb 61%, K 30%"}, {"frequency_cm-1": 70, "symmetry": "B2g", "relative_intensity": null, "raman_active": true, "kinetic_energy": "Rb 92%"}, {"frequency_cm-1": 76, "symmetry": "Au", "relative_intensity": null, "raman_active": false, "kinetic_energy": "K 56%, S 36%"}, {"frequency_cm-1": 81, "symmetry": "B2g", "relative_intensity": null, "raman_active": true, "kinetic_energy": "Rb 99%"}, {"frequency_cm-1": 88, "symmetry": "B2u (∥ b)", "relative_intensity": 19, "raman_active": false, "kinetic_energy": "Rb 45%, K 33%, S 22%"}, {"frequency_cm-1": 90, "symmetry": "Ag", "relative_intensity": null, "raman_active": true, "kinetic_energy": "K 58%, S 32%"}, {"frequency_cm-1": 92, "symmetry": "B3u (∥ a)", "relative_intensity": 9, "raman_active": false, "kinetic_energy": "Rb 44%, K 42%"}, {"frequency_cm-1": 92, "symmetry": "B3g", "relative_intensity": null, "raman_active": true, "kinetic_energy": "K 51%, S 43%"}, {"frequency_cm-1": 93, "symmetry": "B1u (∥ c)", "relative_intensity": 16, "raman_active": false, "kinetic_energy": "Rb 45%, K 31%, S 25%"}, {"frequency_cm-1": 93, "symmetry": "B1g", "relative_intensity": null, "raman_active": true, "kinetic_energy": "S 49%, K 48%"}, {"frequency_cm-1": 117, "symmetry": "B1u (∥ c)", "relative_intensity": 0, "raman_active": false, "kinetic_energy": "K 50%, Rb 38%"}, {"frequency_cm-1": 118, "symmetry": "Ag", "relative_intensity": null, "raman_active": true, "kinetic_energy": "K 62%, S 29%"}, {"frequency_cm-1": 125, "symmetry": "B2g", "relative_intensity": null, "raman_active": true, "kinetic_energy": "K 96%"}, {"frequency_cm-1": 140, "symmetry": "B2g", "relative_intensity": null, "raman_active": true, "kinetic_energy": "K 81%"}, {"frequency_cm-1": 146, "symmetry": "B3u (∥ a)", "relative_intensity": 24, "raman_active": false, "kinetic_energy": "K 74%, S 26%", "motion": "stretches K–S"}, {"frequency_cm-1": 150, "symmetry": "B3u (∥ a)", "relative_intensity": 79, "raman_active": false, "kinetic_energy": "S 49%, K 47%", "motion": "stretches K–S"}, {"frequency_cm-1": 150, "symmetry": "Ag", "relative_intensity": null, "raman_active": true, "kinetic_energy": "S 63%, K 33%", "motion": "stretches K–S"}, {"frequency_cm-1": 155, "symmetry": "B1u (∥ c)", "relative_intensity": 18, "raman_active": false, "kinetic_energy": "S 77%, K 22%", "motion": "stretches K–S"}, {"frequency_cm-1": 176, "symmetry": "B2g", "relative_intensity": null, "raman_active": true, "kinetic_energy": "S 91%"}, {"frequency_cm-1": 177, "symmetry": "Au", "relative_intensity": null, "raman_active": false, "kinetic_energy": "S 59%, K 40%", "motion": "stretches K–S"}, {"frequency_cm-1": 177, "symmetry": "B2u (∥ b)", "relative_intensity": 100, "raman_active": false, "kinetic_energy": "S 58%, K 42%", "motion": "stretches K–S"}, {"frequency_cm-1": 179, "symmetry": "B1g", "relative_intensity": null, "raman_active": true, "kinetic_energy": "S 51%, K 47%", "motion": "stretches K–S"}, {"frequency_cm-1": 180, "symmetry": "B3g", "relative_intensity": null, "raman_active": true, "kinetic_energy": "S 54%, K 46%", "motion": "stretches K–S"}, {"frequency_cm-1": 195, "symmetry": "B1u (∥ c)", "relative_intensity": 83, "raman_active": false, "kinetic_energy": "S 58%, K 42%", "motion": "stretches K–S"}, {"frequency_cm-1": 196, "symmetry": "Ag", "relative_intensity": null, "raman_active": true, "kinetic_energy": "S 64%, K 35%", "motion": "stretches K–S"}, {"frequency_cm-1": 202, "symmetry": "B2g", "relative_intensity": null, "raman_active": true, "kinetic_energy": "S 91%", "motion": "stretches K–S"}, {"frequency_cm-1": 205, "symmetry": "B3u (∥ a)", "relative_intensity": 8, "raman_active": false, "kinetic_energy": "S 88%", "motion": "stretches K–S"}]}, "ground_state": {"method": "r²SCAN+rVV10", "program": "dft", "energy_above_hull_meV_per_atom": 0, "magnetic_order": "none"}, "notes_on_the_results": {"notes": ["The second strongest line, at 195 cm⁻¹, is 83% as strong as the strongest, so a small error could make them change places.", "The Born charges, as means over directions and each element's atoms, are 1.11 for Rb, 0.97 for K and −2.08 for S.", "The remaining notes are on the crystal's structure and ground state.", "Learned potentials relaxed some other structures of this formula and put them higher, and DFT didn't calculate them, so one may still be lower."]}, "run_times": {"this_property": ["r²SCAN+rVV10 finite-difference Γ-point phonons with their ground state (12 atoms, 54 k-points): 48 s on 16 vCPUs (AMD EPYC).", "r²SCAN DFPT permittivity and Born charges with their ground state (12 atoms, 54 k-points, further k-points of its own for the field's response): 13 s on 16 vCPUs (AMD EPYC).", "Together these used 16 vCPU-minutes."]}}